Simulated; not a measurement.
{"material": "amorphous W₇₃Si₂₇", "family": "amorphous metals", "design": {"base": "W", "second": "Si", "second_percent": 27, "third": null, "third_percent": 0, "fourth": null, "fourth_percent": 0}, "nominal_atomic_percent": {"Si": 27.0, "W": 73.0}, "method": "One cell of this glass, which learned potentials quenched from the melt and DFT then relaxed. One cell's values scatter about the glass's. So fast a quench leaves more disorder than a real glass has, and the composition may really crystallise or unmix. VASP then calculated the cells in r²SCAN at one k-point, without spin. A cell counts as relaxed if no force is over 0.15 eV/Å. For the moduli, our DFT code relaxed the atoms of this cell further, to a tolerance of 0.01 eV/Å, in r²SCAN at one k-point, at VASP's volume and with spin treated as in VASP. No atom moved by more than 0.02 Å. Our DFT code then relaxed the atoms again under each of six strains, at ±1%. A cell gives no moduli if an atom then moves by over 0.15 Å. One k-point is coarse for a metal, so a finer mesh could move the moduli either way. The moduli are Voigt's averages, an upper bound. Neighbours are counted within the mean of their solid-angle shells, and their means are over the atoms. The mean bond length averages each kind of bond's median. The formation energy is from the elements' crystals and molecules, whose runs had their own cutoff and k-meshes, with no correction.", "check_against_measurements": {"summary": "Against measurements on amorphous metals, this method's mean error, and its root-mean-square error in a change, were: density 3% high and 9% (31 cases); Young's modulus 9% low and 17% (58 cases, and 2 with no value). Over amorphous materials of all sorts, they were 1% high and 2% for 50 bond lengths, and 1% high and 13% for 53 coordination numbers. No formation energy or thermal conductivity was compared. Magnetisations were compared almost only for alloys rich in Fe, Co and Ni. The spins start parallel, so a dilute alloy can keep a moment here and really be no ferromagnet, as Co₄₅Y₅₅ did, with 0.12 T. Moduli for which DFT relaxed the atoms under strain, as here, weren't compared with measurements. In those that were, a learned potential proposed how the atoms shift, which relaxes them less fully, and so gives stiffer values. So this record's method is probably further below measured moduli, on average, than that comparison shows.", "properties": {"density": {"bar": "missed, with an error in a change of 9%, against a bar of 5.5% and 80% for predicting no change", "least_change_taken_as_resolved": "10%"}, "Young's modulus": {"bar": "unchecked", "least_change_taken_as_resolved": "22%"}}}, "atoms_in_the_cell": {"Si": 27, "W": 73}, "density_g_per_cm3": 15.417, "youngs_modulus_gpa": 221.665, "mean_coordination": 12.4, "mean_bond_length_angstrom": 2.794, "formation_energy_ev_per_atom": 0.161, "bulk_modulus_gpa": 260.755, "shear_modulus_gpa": 81.595, "failures": [], "structure_from_the_learned_potential": {"cubic_cell_side_angstrom": 11.517, "positions_angstrom": {"Si": [[4.284, 0.703, 7.378], [3.808, 7.324, 4.607], [10.807, 0.908, 6.768], [7.521, 11.075, 3.721], [0.63, 1.707, 1.878], [0.936, 10.688, 4.786], [5.459, 0.733, 0.667], [2.383, 1.422, 8.854], [7.482, 7.445, 7.912], [5.197, 5.041, 2.292], [4.283, 1.56, 5.097], [1.187, 1.469, 10.909], [9.505, 10.247, 8.759], [7.244, 4.331, 5.725], [4.625, 3.268, 0.11], [11.483, 6.015, 1.413], [1.199, 4.668, 7.967], [5.69, 8.179, 0.17], [8.302, 0.455, 6.167], [10.34, 8.219, 5.226], [7.155, 2.509, 9.333], [9.143, 1.524, 3.924], [9.884, 7.464, 10.699], [9.439, 1.135, 9.135], [1.666, 8.49, 1.063], [2.151, 9.734, 8.181], [2.401, 3.058, 4.604]], "W": [[0.255, 11.381, 9.189], [4.797, 1.429, 9.728], [5.314, 5.708, 6.799], [0.987, 7.233, 7.953], [5.903, 2.624, 7.089], [7.098, 10.054, 1.366], [2.786, 10.936, 10.393], [3.897, 7.313, 1.912], [8.872, 2.617, 7.203], [4.807, 4.159, 4.741], [9.927, 7.516, 8.183], [8.41, 9.425, 6.671], [6.855, 2.026, 4.657], [9.939, 3.11, 2.086], [2.467, 5.432, 5.847], [9.995, 10.725, 4.777], [3.507, 7.79, 7.134], [10.184, 4.968, 7.781], [2.479, 0.653, 3.357], [9.778, 6.261, 3.293], [0.618, 8.713, 10.133], [5.016, 2.576, 2.567], [7.76, 0.623, 11.029], [7.058, 3.792, 0.453], [8.459, 6.524, 5.811], [9.107, 8.209, 1.436], [2.551, 3.657, 10.242], [4.723, 9.969, 8.213], [5.265, 4.265, 9.297], [7.16, 0.079, 8.388], [5.943, 8.408, 6.115], [2.552, 9.447, 3.264], [6.31, 6.444, 4.21], [5.606, 10.341, 10.515], [11.339, 6.002, 5.646], [5.427, 7.458, 9.107], [3.486, 10.356, 5.632], [9.605, 3.881, 4.857], [0.554, 4.297, 3.435], [7.593, 4.888, 8.283], [6.962, 6.754, 1.724], [7.448, 6.298, 10.522], [6.0, 11.101, 5.818], [2.742, 4.36, 1.86], [7.562, 4.271, 3.068], [9.242, 5.34, 0.659], [3.056, 1.528, 0.911], [7.806, 9.015, 10.047], [9.672, 11.322, 2.06], [11.337, 9.826, 7.054], [3.16, 5.806, 8.866], [3.949, 10.069, 1.137], [0.925, 10.845, 0.852], [11.187, 9.12, 2.838], [10.013, 10.038, 11.297], [2.091, 6.22, 0.073], [3.369, 8.302, 10.433], [0.308, 3.268, 6.165], [0.435, 3.702, 0.37], [1.475, 6.805, 3.214], [0.037, 5.625, 10.024], [1.453, 8.272, 5.497], [5.494, 9.016, 3.444], [5.055, 0.031, 3.148], [8.202, 8.651, 3.873], [1.902, 1.008, 6.377], [10.309, 1.31, 11.491], [0.046, 1.538, 4.262], [4.778, 5.785, 11.369], [0.044, 2.652, 8.95], [7.499, 1.498, 1.983], [3.306, 3.236, 7.277], [9.303, 3.567, 10.189]]}}, "structure_relaxed_by_dft": {"cubic_cell_side_angstrom": 11.516, "positions_angstrom": {"Si": [[4.257, 0.692, 7.337], [3.783, 7.286, 4.577], [10.805, 0.95, 6.777], [7.542, 11.051, 3.671], [0.604, 1.624, 1.876], [0.923, 10.674, 4.768], [5.468, 0.725, 0.662], [2.359, 1.444, 8.795], [7.479, 7.427, 7.872], [5.222, 5.044, 2.251], [4.308, 1.547, 5.089], [1.201, 1.427, 10.921], [9.488, 10.277, 8.772], [7.246, 4.311, 5.735], [4.633, 3.276, 0.114], [0.012, 5.962, 1.433], [1.235, 4.64, 7.974], [5.627, 8.214, 0.157], [8.293, 0.507, 6.188], [10.321, 8.238, 5.278], [7.147, 2.535, 9.405], [9.117, 1.545, 3.959], [9.87, 7.452, 10.679], [9.452, 1.122, 9.133], [1.678, 8.449, 1.096], [2.09, 9.655, 8.193], [2.461, 3.069, 4.582]], "W": [[0.266, 11.379, 9.219], [4.723, 1.423, 9.708], [5.341, 5.748, 6.781], [0.989, 7.21, 8.024], [5.95, 2.569, 7.143], [7.128, 10.031, 1.366], [2.792, 10.935, 10.341], [3.907, 7.313, 1.906], [8.872, 2.647, 7.264], [4.866, 4.16, 4.721], [9.898, 7.536, 8.171], [8.388, 9.463, 6.683], [6.841, 2.014, 4.617], [9.938, 3.12, 2.101], [2.428, 5.484, 5.81], [9.957, 10.747, 4.779], [3.496, 7.795, 7.138], [10.21, 4.975, 7.824], [2.504, 0.645, 3.387], [9.833, 6.221, 3.278], [0.605, 8.724, 10.21], [4.976, 2.585, 2.555], [7.749, 0.636, 11.029], [7.056, 3.818, 0.449], [8.459, 6.516, 5.734], [9.149, 8.181, 1.465], [2.576, 3.662, 10.216], [4.647, 9.971, 8.199], [5.281, 4.258, 9.304], [7.133, 0.135, 8.415], [5.933, 8.431, 6.156], [2.533, 9.412, 3.258], [6.288, 6.472, 4.16], [5.598, 10.36, 10.497], [11.347, 6.015, 5.686], [5.436, 7.467, 9.111], [3.481, 10.286, 5.607], [9.644, 3.903, 4.891], [0.584, 4.227, 3.457], [7.596, 4.913, 8.27], [6.958, 6.801, 1.69], [7.472, 6.293, 10.494], [6.012, 11.085, 5.827], [2.723, 4.379, 1.85], [7.653, 4.317, 3.079], [9.282, 5.369, 0.666], [3.062, 1.551, 0.924], [7.787, 9.017, 10.055], [9.692, 11.388, 2.088], [11.335, 9.871, 7.058], [3.2, 5.785, 8.824], [3.916, 10.114, 1.123], [0.915, 10.804, 0.858], [11.189, 9.12, 2.827], [9.941, 10.017, 11.314], [2.059, 6.214, 0.045], [3.313, 8.275, 10.362], [0.32, 3.282, 6.158], [0.44, 3.647, 0.386], [1.474, 6.78, 3.236], [0.029, 5.601, 10.041], [1.423, 8.265, 5.528], [5.487, 9.018, 3.425], [5.076, 0.037, 3.122], [8.206, 8.611, 3.893], [1.901, 1.008, 6.346], [10.317, 1.281, 11.477], [0.001, 1.519, 4.253], [4.764, 5.794, 11.346], [0.044, 2.656, 8.997], [7.505, 1.524, 1.99], [3.37, 3.23, 7.158], [9.301, 3.578, 10.232]]}}, "run_times": ["tight r²SCAN relaxation in our DFT code, 6 runs (100 atoms): 25 to 128 s each on 16 vCPUs (AMD EPYC, Intel Xeon).", "r²SCAN relaxations in our DFT code at a strain of each sign, 14 runs (100 atoms): 35 to 118 s each on 16 vCPUs (AMD EPYC, Intel Xeon)."]}